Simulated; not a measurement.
{"formula": "Mg14GaAl", "space_group": "P-6m2", "property": "plasma frequency and Fermi velocity", "method": {"name": "r²SCAN", "program": "The DFT code and BoltzTraP2 26.3.1", "known_error": "In our tests on 28 metals, its plasma frequencies missed the measured ones by 13% in the median and were mostly too high, most of all in the magnets Fe and FeSn, at 1.7 and 2.6 times the measured."}, "notes": ["BoltzTraP2 interpolated the bands from 2366 irreducible k-points. The sums over the Fermi surface are at 300 K, without spin–orbit coupling. The plasma frequency is Drude's, unscreened. All electrons are taken to have one mean free path λ, which isn't calculated. Correlations that make electrons heavier are left out."], "caution": "The crystal's structure or ground state is in some doubt; see the notes after the results.", "values": {"plasma_frequency_eV": 5.79, "rms_fermi_velocity_1e5_m_per_s": 8.69, "resistivity_times_mean_free_path_1e-16_ohm_m2": 13.4, "lowest_plasma_frequency_eV": 5.69, "highest_plasma_frequency_eV": 5.98, "resistivity_times_mean_free_path_along_best_axis_1e-16_ohm_m2": 12.5, "resistivity_times_mean_free_path_along_worst_axis_1e-16_ohm_m2": 13.9}, "structure": {"cell": {"a": 6.256, "c": 10.157}, "sites": [["Mg", "2g", 0, 0, 0.2504], ["Mg", "3j", 0.8339, 0.1661, 0], ["Mg", "3k", 0.8335, 0.1665, 0.5], ["Mg", "6n", 0.4976, 0.5024, 0.2494], ["Ga", "1c", "1/3", "2/3", 0], ["Al", "1d", "1/3", "2/3", 0.5]], "relaxed_in": "r²SCAN", "starting_structure": "a calculated one from the Materials Project"}, "ground_state": {"method": "r²SCAN", "program": "dft", "energy_above_hull_meV_per_atom": 29, "magnetic_order": "none"}, "notes_on_the_results": {"notes": ["The plasma frequency is 5.69 eV in the ab plane and 5.98 along c, with a root mean square of 5.79. On their own k-mesh, these sums have 0.37 states per eV and atom at the Fermi level.", "The resistivity times λ is 13.9 × 10⁻¹⁶ Ω m² in the ab plane and 12.5 along c, with a harmonic mean of 13.4.", "The remaining notes are on the crystal's structure and ground state.", "Learned potentials relaxed some other structures of this formula and put them higher, and DFT didn't calculate them, so one may still be lower."]}, "run_times": {"this_property": ["r²SCAN single point with band energies, 12 runs (16 atoms, 196 k-points): from 9 s (bands at 30 k-points) to 77 s (bands at 1,183 k-points) on 16 vCPUs (AMD EPYC), summing to 8.7 min.", "BoltzTraP2, band interpolation and Boltzmann transport, 6 runs (16 atoms): from 8 s (9 bands, 30 irreducible k-points) to 85 s (10 bands, 2,366 irreducible k-points) on 4 vCPUs (AMD EPYC), summing to 2.6 min.", "Together these used 2.5 vCPU-hours."]}}